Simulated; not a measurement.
{"formula": "Na2Zn3(SeO3)4", "space_group": "C2/c", "property": "the gap and the moments in a hybrid functional", "method": {"name": "a hybrid functional, starting from the crystal as relaxed in r²SCAN", "program": "dft", "settings": {"hybrid": "PBE0"}, "run_in": "PBE0", "as_run": ["The DFT code calculated the crystal as relaxed in r²SCAN, with no atom moved, in PBE0, which has 25% exact exchange at every range, with the rest of exchange and correlation from PBE."], "in_general": "Bands and any moments are made self-consistent in the hybrid from the ground state's magnetic order, with atoms held and without spin–orbit coupling. The less a crystal screens, the more exact exchange it needs. In our tests against 125 nonmagnetic solids' measured gaps, HSE06 was mostly nearer where PBE0 gave under 5 eV, which averaged 0.5 too wide. PBE0 was nearer above. Beyond 6.5 eV both fell short. The DFT code gives the levels and the moments, and our own scripts find the band edges among them."}, "notes": ["The DFT code calculated the crystal as relaxed in r²SCAN, with no atom moved, in PBE0, which has 25% exact exchange at every range, with the rest of exchange and correlation from PBE."], "structure": {"cell": {"a": 12.209, "b": 6.704, "c": 14.573, "beta": 90.2}, "sites": [["Na", "8f", 0.1266, 0.1345, 0.465], ["Zn", "4e", 0, 0.2315, 0.25], ["Zn", "8f", 0.0075, 0.3122, 0.868], ["Se", "8f", 0.1403, 0.33, 0.0682], ["Se", "8f", 0.1813, 0.1014, 0.7313], ["O", "8f", 0.0301, 0.4009, 0.14], ["O", "8f", 0.0679, 0.2107, 0.9845], ["O", "8f", 0.0982, 0.0879, 0.6368], ["O", "8f", 0.1274, 0.3088, 0.7808], ["O", "8f", 0.1283, 0.0892, 0.2964], ["O", "8f", 0.1752, 0.4515, 0.524]], "relaxed_in": "r²SCAN", "starting_structure": "a measured one from the Crystallography Open Database"}, "values": {"band_gap_by_PBE0_in_eV": 5.87}, "notes_on_the_results": {"notes": ["Band gap (PBE0): 5.87 eV, indirect, from the zone-boundary point k = (1, 0, 0) to a point near k = (0, 0.22, 0). The least direct gap is 6.00 eV, at a point near k = (0.88, 0, −0.3). r²SCAN's own gap is 4.09 eV, and its least direct gap is 4.21 eV. Here k is in the reciprocal axes of the conventional cell."]}, "run_times": {"this_calculation": ["PBE0 single point with band energies (42 atoms, 9 k-points, bands at 8 k-points): 2.3 min on 16 vCPUs (Intel Xeon)."]}}